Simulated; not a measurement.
{"formula": "K3ReClF6", "space_group": "P4/mbm", "property": "band gap and magnetic moments under pressure", "method": {"name": "r²SCAN, from cells of slightly less and more volume with the shape and atoms relaxed, at 0 K", "program": "dft", "known_error": "In our tests of r²SCAN on nine mostly stiff crystals without moments, the gap's dE/d ln V was on average 1.0 eV from the measured one and its dE/dP 7 meV per GPa, though a soft crystal's error per GPa can be many times that, and those tests say nothing of a magnet's slopes."}, "notes": ["The slopes leave out spin–orbit coupling, which can change them.", "The remaining notes are on the crystal's structure and ground state.", "With spin–orbit coupling a gap in r²SCAN is usually too narrow, so it needn't be nearer the real one than the gap without.", "The magnetic orders were compared without spin–orbit coupling, which is strong on Re, and can change which is lowest.", "r²SCAN can choose the wrong magnetic order, or give one to a crystal that really has none."], "caution": "Some of these results are doubtful; see the notes after them.", "structure": {"cell": {"a": 8.187, "c": 5.991}, "sites": [["K", "2a", 0, 0, 0], ["K", "4h", 0.178, 0.678, 0.5], ["Re", "2d", 0, 0.5, 0], ["Cl", "2b", 0, 0, 0.5], ["F", "4g", 0.1693, 0.6693, 0], ["F", "8k", 0.3859, 0.8859, 0.2427]], "relaxed_in": "r²SCAN", "starting_structure": "a calculated one from the Materials Project"}, "values": {"gap_slope_with_pressure_meV_per_GPa": -15.4, "gap_slope_with_log_volume_eV": 0.37, "least_direct_gap_slope_with_log_volume_eV": -3.88, "log_moment_slope_with_log_volume": 0.01, "hydrostatic_bulk_modulus_GPa": 24.3}, "ground_state": {"method": "r²SCAN", "program": "dft", "energy_above_hull_meV_per_atom": 22, "band_gap_eV": 2.66, "band_gap_with_spin_orbit_eV": 2.26, "magnetic_order": "ferromagnetic", "kind_of_order_is_decided_in_this_method": false}, "notes_on_the_results": {"notes": ["With 2% less and more volume (steps of 0.02 in ln V), and the shape and atoms relaxed, in the same magnetic order, the pressure changes by +0.51 and −0.46 GPa, which is a bulk modulus of 24.3 GPa. Each 1% of volume changes a by 0.38% and c by 0.24%.", "The r²SCAN gap changes by −8 meV when squeezed and by +7 meV when stretched, so dE/d ln V is 0.37 eV and dE/dP is −15.4 meV per GPa.", "The least direct gap changes by +78 meV when squeezed and by −77 meV when stretched, so its dE/d ln V is −3.88 eV and its dE/dP is 159.7 meV per GPa.", "The integral of the spin density's size, which is 0.28 μB per atom, changes by −0.01% when squeezed and by +0.01% when stretched, so d ln m/d ln V is 0.01. The net moment doesn't change.", "A small strain leads to a lower energy, so the structure may be unstable, and these results are for it with its symmetry kept.", "A slope of under 1 eV in the volume is within the method's error, so even its sign is unsure.", "The remaining notes are on the crystal's structure and ground state.", "The magnetic order is undecided, since the lowest states are too close to rank with confidence.", "The gap depends on the order: in r²SCAN and on the same k-points, another state, with opposed spins and no net moment, has a gap that is 0.06 eV wider.", "Without a U, the gap in r²SCAN of a compound with moments on an open d shell can be several times too narrow."]}, "run_times": {"this_property": ["r²SCAN relaxation in a fixed cell, 5 runs (22 atoms, 175 k-points, spin-polarised): from 16 s (1 step) to 38 s (4 steps) on 16 vCPUs (AMD EPYC), summing to 2.0 min.", "r²SCAN single point with band energies, 3 runs (22 atoms, 175 k-points, spin-polarised): from 19 s (bands at 22 k-points) to 19 s (bands at 31 k-points) on 16 vCPUs (AMD EPYC), summing to 57 s.", "Together these used 47 vCPU-minutes."]}}